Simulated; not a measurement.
{"material": "amorphous Hf₀.₇Ga₀.₃O₁.₅₉N₀.₁₈ on GaN", "family": "amorphous insulators on GaN and silicon carbide", "design": {"channel": "GaN", "host": "Hf", "guest": "Ga", "share": 0.3, "nitrogen": 0.1}, "what": "one periodic stack of amorphous Hf₀.₇Ga₀.₃O₁.₅₉N₀.₁₈ and GaN(0001), with two interfaces", "formula": "Ga132Hf28H18N128O71", "method": "Quenched from the melt with the learned potential PET-MAD, and partly relaxed in r²SCAN with the channel's inner planes held. The barriers use this stack's line-up, HSE06 edges for the channel, and dielectric-dependent PBE0 edges for the vibrating glass. The channel is two mirrored halves, whose backs are capped with hydrogen and face each other across a gap.", "check_against_measurements": {"summary": "Barriers for holes were compared with 18 photoemission values from three groups, mostly of simple oxides on GaN. A change of insulator within one group's values was 0.63 eV off, against 1.03 eV for predicting no change, but among the metal oxides alone it was hardly better than predicting no change. Barriers for electrons failed the same check (1.6 eV off, no better than no change), and oxynitrides, the interface's own dipole and the other properties are unchecked.", "properties": {"barrier for holes": {"bar": "missed, with an error in a change of 0.63 eV, where 0.5 was allowed and predicting no change gives 1.03", "least_change_taken_as_resolved": "0.65 eV"}}, "failed": {"barrier for electrons": "an error in a change of 1.63 eV, against a bar of 0.50 and 1.60 for predicting no change"}}, "known_limit": "Against 12 measured cases on GaN and SiC, ten of this method's conduction edges were within about 0.8 eV, as often high as low. MgO's was about 3 eV too low, and that of an oxide of Al and Ti 1.5 eV too high. So a change in the barrier for electrons between insulators was no better than predicting none.", "caveats": ["By our own rule, a cell is partly crystallised if its cations' strongest Bragg peak is over half a perfect crystal's. Glassy ones have 0.15 to 0.4 of it, and some lie between.", "The hybrid's gaps of these glasses can miss those of real films by about 2 eV either way. Silica's is 9.9 eV against a measured 8.9 (Afanas'ev and Stesmans, 2000), and MgO's barriers on GaN are 2.3 eV for holes and 0.1 for electrons, against a measured 1.2 and 2.8 (Supardan and colleagues, 2019)."], "against_photoemission": "This very pair wasn't compared. In the check's HfO₂ on GaN, the barrier for holes is 0.31 eV above the median of 2 series of measurements (whose values span 1.3 eV). Nitrogen moves the valence edge, and this design may miss by another amount.", "quench_ps": 13.8, "partly_crystallised": false, "strongest_bragg_peak_of_the_cations": 0.197, "barriers_ev": {"electrons": 1.652, "holes": 0.347}, "r2scan_gap_at_one_k_point_ev": 1.602, "largest_force_left_ev_angstrom": 0.138, "structure_from_learned_potential": {"lattice_angstrom": [[9.567, 5.524, 0.0], [-9.567, 5.524, 0.0], [0.0, 0.0, 44.198]], "sites_fractional": [["Ga", 0.0045, 0.5028, 0.6339], ["Ga", 0.1696, 0.8302, 0.6367], ["Ga", 0.0013, 0.9951, 0.6361], ["Ga", 0.167, 0.3306, 0.633], ["Ga", 0.3379, 0.6625, 0.6345], ["Ga", 0.3336, 0.1639, 0.6353], ["Ga", 0.506, 0.4959, 0.6363], ["Ga", 0.6676, 0.8309, 0.6351], ["Ga", 0.5029, 0.9982, 0.6337], ["Ga", 0.6736, 0.3319, 0.6326], ["Ga", 0.8347, 0.6629, 0.6346], ["Ga", 0.8364, 0.1655, 0.632], ["N", 0.1734, 0.6677, 0.6207], ["N", 0.3347, 0.9966, 0.621], ["N", 0.1645, 0.1625, 0.6205], ["N", 0.3383, 0.4956, 0.6206], ["N", 0.5027, 0.8309, 0.6202], ["N", 0.5027, 0.3294, 0.6209], ["N", 0.6679, 0.6643, 0.6209], ["N", 0.8356, 0.9958, 0.6207], ["N", 0.668, 0.1632, 0.6189], ["N", 0.8386, 0.5018, 0.6193], ["N", 0.0027, 0.8297, 0.6211], ["N", 0.0029, 0.3352, 0.6194], ["Ga", 0.1676, 0.6673, 0.5763], ["Ga", 0.333, 0.9991, 0.5765], ["Ga", 0.1661, 0.1658, 0.5762], ["Ga", 0.3343, 0.4997, 0.5762], ["Ga", 0.5005, 0.833, 0.576], ["Ga", 0.4998, 0.3329, 0.5763], ["Ga", 0.6664, 0.6659, 0.5764], ["Ga", 0.8338, 0.9985, 0.5761], ["Ga", 0.6664, 0.1661, 0.5752], ["Ga", 0.8344, 0.5009, 0.5754], ["Ga", 0.0007, 0.833, 0.5766], ["Ga", 0.0003, 0.3339, 0.5754], ["N", 0.0, 0.5, 0.5616], ["N", 0.1667, 0.8333, 0.5616], ["N", 0.0, 0.0, 0.5616], ["N", 0.1667, 0.3333, 0.5616], ["N", 0.3333, 0.6667, 0.5616], ["N", 0.3333, 0.1667, 0.5616], ["N", 0.5, 0.5, 0.5616], ["N", 0.6667, 0.8333, 0.5616], ["N", 0.5, 0.0, 0.5616], ["N", 0.6667, 0.3333, 0.5616], ["N", 0.8333, 0.6667, 0.5616], ["N", 0.8333, 0.1667, 0.5616], ["Ga", 0.0, 0.5, 0.5173], ["Ga", 0.1667, 0.8333, 0.5173], ["Ga", 0.0, 0.0, 0.5173], ["Ga", 0.1667, 0.3333, 0.5173], ["Ga", 0.3333, 0.6667, 0.5173], ["Ga", 0.3333, 0.1667, 0.5173], ["Ga", 0.5, 0.5, 0.5173], ["Ga", 0.6667, 0.8333, 0.5173], ["Ga", 0.5, 0.0, 0.5173], ["Ga", 0.6667, 0.3333, 0.5173], ["Ga", 0.8333, 0.6667, 0.5173], ["Ga", 0.8333, 0.1667, 0.5173], ["N", 0.1667, 0.6667, 0.5028], ["N", 0.3333, 1.0, 0.5028], ["N", 0.1667, 0.1667, 0.5028], ["N", 0.3333, 0.5, 0.5028], ["N", 0.5, 0.8333, 0.5028], ["N", 0.5, 0.3333, 0.5028], ["N", 0.6667, 0.6667, 0.5028], ["N", 0.8333, 1.0, 0.5028], ["N", 0.6667, 0.1667, 0.5028], ["N", 0.8333, 0.5, 0.5028], ["N", 0.0, 0.8333, 0.5028], ["N", 1.0, 0.3333, 0.5028], ["Ga", 0.1667, 0.6667, 0.4585], ["Ga", 0.3333, 1.0, 0.4585], ["Ga", 0.1667, 0.1667, 0.4585], ["Ga", 0.3333, 0.5, 0.4585], ["Ga", 0.5, 0.8333, 0.4585], ["Ga", 0.5, 0.3333, 0.4585], ["Ga", 0.6667, 0.6667, 0.4585], ["Ga", 0.8333, 1.0, 0.4585], ["Ga", 0.6667, 0.1667, 0.4585], ["Ga", 0.8333, 0.5, 0.4585], ["Ga", 0.0, 0.8333, 0.4585], ["Ga", 1.0, 0.3333, 0.4585], ["N", 0.0, 0.5, 0.444], ["N", 0.1667, 0.8333, 0.444], ["N", 0.0, 0.0, 0.444], ["N", 0.1667, 0.3333, 0.444], ["N", 0.3333, 0.6667, 0.444], ["N", 0.3333, 0.1667, 0.444], ["N", 0.5, 0.5, 0.444], ["N", 0.6667, 0.8333, 0.444], ["N", 0.5, 0.0, 0.444], ["N", 0.6667, 0.3333, 0.444], ["N", 0.8333, 0.6667, 0.444], ["N", 0.8333, 0.1667, 0.444], ["Ga", 0.0, 0.5, 0.3998], ["Ga", 0.1667, 0.8333, 0.3998], ["Ga", 0.0, 0.0, 0.3998], ["Ga", 0.1667, 0.3333, 0.3998], ["Ga", 0.3333, 0.6667, 0.3998], ["Ga", 0.3333, 0.1667, 0.3998], ["Ga", 0.5, 0.5, 0.3998], ["Ga", 0.6667, 0.8333, 0.3998], ["Ga", 0.5, 0.0, 0.3998], ["Ga", 0.6667, 0.3333, 0.3998], ["Ga", 0.8333, 0.6667, 0.3998], ["Ga", 0.8333, 0.1667, 0.3998], ["N", 0.1667, 0.6667, 0.3853], ["N", 0.3333, 1.0, 0.3853], ["N", 0.1667, 0.1667, 0.3853], ["N", 0.3333, 0.5, 0.3853], ["N", 0.5, 0.8333, 0.3853], ["N", 0.5, 0.3333, 0.3853], ["N", 0.6667, 0.6667, 0.3853], ["N", 0.8333, 1.0, 0.3853], ["N", 0.6667, 0.1667, 0.3853], ["N", 0.8333, 0.5, 0.3853], ["N", 0.0, 0.8333, 0.3853], ["N", 1.0, 0.3333, 0.3853], ["H", 0.3333, 1.0, 0.3622], ["H", 0.1667, 0.1667, 0.3622], ["H", 0.3333, 0.5, 0.3622], ["H", 0.5, 0.8333, 0.3622], ["H", 0.6667, 0.6667, 0.3622], ["H", 0.6667, 0.1667, 0.3622], ["H", 0.8333, 0.5, 0.3622], ["H", 0.0, 0.8333, 0.3622], ["H", 1.0, 0.3333, 0.3622], ["Ga", 0.9963, 0.4984, 0.0011], ["Ga", 0.1678, 0.8317, 0.9991], ["Ga", 0.004, 0.0011, 0.9999], ["Ga", 0.1655, 0.332, 0.0036], ["Ga", 0.3313, 0.6693, 0.0009], ["Ga", 0.3343, 0.168, 0.9988], ["Ga", 0.4949, 0.5019, 0.0006], ["Ga", 0.6699, 0.8366, 0.0006], ["Ga", 0.4993, 0.9965, 0.9989], ["Ga", 0.6611, 0.334, 0.0015], ["Ga", 0.8321, 0.6679, 0.9998], ["Ga", 0.8347, 0.165, 0.0013], ["N", 0.1631, 0.6648, 0.0148], ["N", 0.3346, 0.9998, 0.0138], ["N", 0.1681, 0.1658, 0.0153], ["N", 0.3307, 0.5026, 0.0154], ["N", 0.5009, 0.8323, 0.0147], ["N", 0.4967, 0.3357, 0.0148], ["N", 0.6647, 0.6663, 0.0139], ["N", 0.8382, 0.0014, 0.0152], ["N", 0.6655, 0.1663, 0.0134], ["N", 0.8298, 0.5006, 0.0147], ["N", 0.0009, 0.8336, 0.014], ["N", 0.9978, 0.3336, 0.0153], ["Ga", 0.1663, 0.6668, 0.0589], ["Ga", 0.3337, 0.0, 0.0581], ["Ga", 0.1672, 0.1658, 0.0591], ["Ga", 0.3337, 0.501, 0.0593], ["Ga", 0.5003, 0.8334, 0.0588], ["Ga", 0.4992, 0.3334, 0.0589], ["Ga", 0.6668, 0.6666, 0.0585], ["Ga", 0.8346, 0.0002, 0.0591], ["Ga", 0.6661, 0.1661, 0.0585], ["Ga", 0.8331, 0.5004, 0.0589], ["Ga", 0.0006, 0.8337, 0.0584], ["Ga", 0.9995, 0.3335, 0.0594], ["N", 0.0, 0.5, 0.0732], ["N", 0.1667, 0.8333, 0.0732], ["N", 0.0, 0.0, 0.0732], ["N", 0.1667, 0.3333, 0.0732], ["N", 0.3333, 0.6667, 0.0732], ["N", 0.3333, 0.1667, 0.0732], ["N", 0.5, 0.5, 0.0732], ["N", 0.6667, 0.8333, 0.0732], ["N", 0.5, 0.0, 0.0732], ["N", 0.6667, 0.3333, 0.0732], ["N", 0.8333, 0.6667, 0.0732], ["N", 0.8333, 0.1667, 0.0732], ["Ga", 0.0, 0.5, 0.1175], ["Ga", 0.1667, 0.8333, 0.1175], ["Ga", 0.0, 0.0, 0.1175], ["Ga", 0.1667, 0.3333, 0.1175], ["Ga", 0.3333, 0.6667, 0.1175], ["Ga", 0.3333, 0.1667, 0.1175], ["Ga", 0.5, 0.5, 0.1175], ["Ga", 0.6667, 0.8333, 0.1175], ["Ga", 0.5, 0.0, 0.1175], ["Ga", 0.6667, 0.3333, 0.1175], ["Ga", 0.8333, 0.6667, 0.1175], ["Ga", 0.8333, 0.1667, 0.1175], ["N", 0.1667, 0.6667, 0.132], ["N", 0.3333, 1.0, 0.132], ["N", 0.1667, 0.1667, 0.132], ["N", 0.3333, 0.5, 0.132], ["N", 0.5, 0.8333, 0.132], ["N", 0.5, 0.3333, 0.132], ["N", 0.6667, 0.6667, 0.132], ["N", 0.8333, 1.0, 0.132], ["N", 0.6667, 0.1667, 0.132], ["N", 0.8333, 0.5, 0.132], ["N", 0.0, 0.8333, 0.132], ["N", 1.0, 0.3333, 0.132], ["Ga", 0.1667, 0.6667, 0.1763], ["Ga", 0.3333, 1.0, 0.1763], ["Ga", 0.1667, 0.1667, 0.1763], ["Ga", 0.3333, 0.5, 0.1763], ["Ga", 0.5, 0.8333, 0.1763], ["Ga", 0.5, 0.3333, 0.1763], ["Ga", 0.6667, 0.6667, 0.1763], ["Ga", 0.8333, 1.0, 0.1763], ["Ga", 0.6667, 0.1667, 0.1763], ["Ga", 0.8333, 0.5, 0.1763], ["Ga", 0.0, 0.8333, 0.1763], ["Ga", 1.0, 0.3333, 0.1763], ["N", 0.0, 0.5, 0.1908], ["N", 0.1667, 0.8333, 0.1908], ["N", 0.0, 0.0, 0.1908], ["N", 0.1667, 0.3333, 0.1908], ["N", 0.3333, 0.6667, 0.1908], ["N", 0.3333, 0.1667, 0.1908], ["N", 0.5, 0.5, 0.1908], ["N", 0.6667, 0.8333, 0.1908], ["N", 0.5, 0.0, 0.1908], ["N", 0.6667, 0.3333, 0.1908], ["N", 0.8333, 0.6667, 0.1908], ["N", 0.8333, 0.1667, 0.1908], ["Ga", 0.0, 0.5, 0.235], ["Ga", 0.1667, 0.8333, 0.235], ["Ga", 0.0, 0.0, 0.235], ["Ga", 0.1667, 0.3333, 0.235], ["Ga", 0.3333, 0.6667, 0.235], ["Ga", 0.3333, 0.1667, 0.235], ["Ga", 0.5, 0.5, 0.235], ["Ga", 0.6667, 0.8333, 0.235], ["Ga", 0.5, 0.0, 0.235], ["Ga", 0.6667, 0.3333, 0.235], ["Ga", 0.8333, 0.6667, 0.235], ["Ga", 0.8333, 0.1667, 0.235], ["N", 0.1667, 0.6667, 0.2495], ["N", 0.3333, 1.0, 0.2495], ["N", 0.1667, 0.1667, 0.2495], ["N", 0.3333, 0.5, 0.2495], ["N", 0.5, 0.8333, 0.2495], ["N", 0.5, 0.3333, 0.2495], ["N", 0.6667, 0.6667, 0.2495], ["N", 0.8333, 1.0, 0.2495], ["N", 0.6667, 0.1667, 0.2495], ["N", 0.8333, 0.5, 0.2495], ["N", 0.0, 0.8333, 0.2495], ["N", 1.0, 0.3333, 0.2495], ["H", 0.3333, 1.0, 0.2726], ["H", 0.1667, 0.1667, 0.2726], ["H", 0.3333, 0.5, 0.2726], ["H", 0.5, 0.8333, 0.2726], ["H", 0.6667, 0.6667, 0.2726], ["H", 0.6667, 0.1667, 0.2726], ["H", 0.8333, 0.5, 0.2726], ["H", 0.0, 0.8333, 0.2726], ["H", 1.0, 0.3333, 0.2726], ["O", 0.967, 0.8117, 0.9071], ["Hf", 0.1758, 0.9986, 0.704], ["Hf", 0.2168, 0.3305, 0.8682], ["Hf", 0.7079, 0.4909, 0.8744], ["Hf", 0.1031, 0.6582, 0.7124], ["O", 0.5308, 0.9966, 0.6755], ["O", 0.1552, 0.9456, 0.7876], ["O", 0.8472, 0.4833, 0.9076], ["O", 0.4953, 0.9753, 0.9007], ["O", 0.5938, 0.4665, 0.7423], ["O", 0.988, 0.9567, 0.6785], ["Hf", 0.6882, 0.1608, 0.7022], ["O", 0.6498, 0.3409, 0.9586], ["O", 0.8541, 0.1722, 0.8592], ["Hf", 0.9316, 0.0408, 0.8626], ["Ga", 0.444, 0.0933, 0.8775], ["Hf", 0.0975, 0.8349, 0.868], ["O", 0.3383, 0.068, 0.7364], ["O", 0.7978, 0.7645, 0.7341], ["Hf", 0.5182, 0.9505, 0.816], ["O", 0.448, 0.7952, 0.8484], ["O", 0.8448, 0.1646, 0.9589], ["O", 0.1764, 0.5174, 0.7246], ["N", 0.339, 0.1723, 0.9561], ["N", 0.0861, 0.1987, 0.8335], ["Ga", 0.8205, 0.8143, 0.6936], ["O", 0.8821, 0.2806, 0.7232], ["O", 0.3166, 0.6665, 0.9585], ["O", 0.0983, 0.4391, 0.8529], ["O", 0.313, 0.2415, 0.7855], ["O", 0.8585, 0.9003, 0.7877], ["Hf", 0.2994, 0.6181, 0.7624], ["O", 0.8762, 0.6591, 0.8556], ["Hf", 0.5037, 0.2473, 0.7612], ["N", 0.1473, 0.6968, 0.8971], ["N", 0.9397, 0.419, 0.7987], ["O", 0.4745, 0.6535, 0.7333], ["O", 0.3488, 0.2832, 0.8459], ["O", 0.5063, 0.4786, 0.679], ["O", 0.9091, 0.6958, 0.7907], ["Hf", 0.7821, 0.7919, 0.9269], ["O", 0.4616, 0.4926, 0.9584], ["Hf", 0.7075, 0.4699, 0.7051], ["Ga", 0.8867, 0.3796, 0.7568], ["Ga", 0.6286, 0.6434, 0.7531], ["N", 0.5816, 0.3581, 0.8053], ["O", 0.5642, 0.1146, 0.8439], ["O", 0.0348, 0.0213, 0.9565], ["O", 0.2848, 0.0036, 0.8497], ["Hf", 0.4776, 0.337, 0.9333], ["O", 0.8414, 0.6856, 0.9574], ["O", 0.8104, 0.6499, 0.6773], ["Hf", 0.2939, 0.4957, 0.9351], ["Hf", 0.5473, 0.6972, 0.8712], ["O", 0.6007, 0.6388, 0.7937], ["O", 0.7696, 0.2158, 0.9117], ["O", 0.2957, 0.1379, 0.6752], ["Hf", 0.2862, 0.9015, 0.7636], ["O", 0.6595, 0.6069, 0.9044], ["O", 0.0897, 0.8186, 0.734], ["O", 0.138, 0.7131, 0.8349], ["O", 0.6124, 0.813, 0.9088], ["Hf", 0.9984, 0.6686, 0.9312], ["Hf", 0.5032, 0.8334, 0.7031], ["Ga", 0.9789, 0.8609, 0.7623], ["Hf", 0.7024, 0.2737, 0.8143], ["O", 0.8517, 0.0054, 0.9104], ["O", 0.8919, 0.524, 0.7283], ["O", 0.8506, 0.1842, 0.6732], ["O", 0.1636, 0.3468, 0.6757], ["O", 0.3492, 0.3846, 0.9073], ["O", 0.1577, 0.3313, 0.9616], ["O", 0.713, 0.0587, 0.8027], ["Hf", 0.6651, 0.0043, 0.9276], ["O", 0.7147, 0.3424, 0.673], ["O", 0.3231, 0.7947, 0.7261], ["O", 0.2636, 0.9753, 0.9045], ["O", 0.3632, 0.5308, 0.8524], ["O", 0.5065, 0.9646, 0.9576], ["O", 0.4014, 0.8056, 0.7843], ["Hf", 0.3283, 0.8235, 0.9258], ["O", 0.5924, 0.2608, 0.7194], ["O", 0.1592, 0.8187, 0.6793], ["N", 0.0089, 0.9251, 0.8418], ["N", 0.0121, 0.2284, 0.772], ["Ga", 0.861, 0.0639, 0.783], ["O", 0.1446, 0.6683, 0.7685], ["Hf", 0.2013, 0.0918, 0.8218], ["O", 0.0884, 0.3673, 0.9089], ["Ga", 0.0055, 0.3446, 0.6913], ["O", 0.3674, 0.6595, 0.6761], ["O", 0.2659, 0.4776, 0.7939], ["O", 0.9659, 0.493, 0.959], ["Ga", 0.1945, 0.0041, 0.9409], ["O", 0.6116, 0.5693, 0.8468], ["Ga", 0.1624, 0.2135, 0.7568], ["Hf", 0.4549, 0.436, 0.8135], ["O", 0.6983, 0.2619, 0.768], ["O", 0.7914, 0.3863, 0.8525], ["O", 0.7092, 0.8669, 0.9601], ["Ga", 0.0172, 0.6166, 0.8015], ["O", 0.5392, 0.2857, 0.8934], ["O", 0.7337, 0.8496, 0.8521], ["O", 0.6702, 0.8262, 0.6783], ["O", 0.0984, 0.1433, 0.8936], ["Ga", 0.8033, 0.3497, 0.9406], ["Hf", 0.0146, 0.1748, 0.933], ["Hf", 0.3426, 0.4758, 0.7], ["O", 0.45, 0.0591, 0.7881], ["Ga", 0.0714, 0.343, 0.8074], ["O", 0.6372, 0.9929, 0.7279], ["Hf", 0.243, 0.6418, 0.8611], ["Hf", 0.9136, 0.3457, 0.8791], ["N", 0.1707, 0.8268, 0.9558], ["Hf", 0.8062, 0.7466, 0.8233], ["O", 0.2927, 0.3406, 0.7315], ["O", 0.0271, 0.5135, 0.676], ["O", 0.0695, 0.0384, 0.7378], ["O", 0.3526, 0.6498, 0.9013]]}, "structure_after_r2scan": {"lattice_angstrom": [[9.567, 5.524, 0.0], [-9.567, 5.524, 0.0], [0.0, 0.0, 44.198]], "sites_fractional": [["Ga", 0.0026, 0.5027, 0.634], ["Ga", 0.1677, 0.8304, 0.6367], ["Ga", 0.9995, 0.9952, 0.636], ["Ga", 0.1652, 0.3312, 0.6333], ["Ga", 0.3364, 0.6634, 0.6346], ["Ga", 0.3318, 0.164, 0.6353], ["Ga", 0.5041, 0.4963, 0.6363], ["Ga", 0.6652, 0.831, 0.6353], ["Ga", 0.5017, 0.9989, 0.6338], ["Ga", 0.6717, 0.3321, 0.6326], ["Ga", 0.8331, 0.6635, 0.6346], ["Ga", 0.835, 0.1662, 0.6326], ["N", 0.1716, 0.6676, 0.6206], ["N", 0.3333, 0.9968, 0.621], ["N", 0.1628, 0.1632, 0.6205], ["N", 0.3368, 0.4962, 0.6206], ["N", 0.5013, 0.8315, 0.6201], ["N", 0.501, 0.3299, 0.6208], ["N", 0.6663, 0.6648, 0.6208], ["N", 0.8338, 0.9964, 0.6208], ["N", 0.6671, 0.1638, 0.6189], ["N", 0.8372, 0.502, 0.6193], ["N", 0.0013, 0.83, 0.6209], ["N", 0.0014, 0.3356, 0.6193], ["Ga", 0.1677, 0.6675, 0.5764], ["Ga", 0.333, 0.9992, 0.5766], ["Ga", 0.1658, 0.1658, 0.5763], ["Ga", 0.3343, 0.4997, 0.5764], ["Ga", 0.5004, 0.8331, 0.5761], ["Ga", 0.4996, 0.333, 0.5765], ["Ga", 0.6663, 0.6662, 0.5765], ["Ga", 0.8336, 0.9989, 0.5764], ["Ga", 0.6664, 0.1661, 0.5754], ["Ga", 0.8343, 0.501, 0.5756], ["Ga", 0.0005, 0.8329, 0.5766], ["Ga", 0.0004, 0.3341, 0.5756], ["N", 0.0, 0.5, 0.5616], ["N", 0.1667, 0.8333, 0.5616], ["N", 0.0, 0.0, 0.5616], ["N", 0.1667, 0.3333, 0.5616], ["N", 0.3333, 0.6667, 0.5616], ["N", 0.3333, 0.1667, 0.5616], ["N", 0.5, 0.5, 0.5616], ["N", 0.6667, 0.8333, 0.5616], ["N", 0.5, 0.0, 0.5616], ["N", 0.6667, 0.3333, 0.5616], ["N", 0.8333, 0.6667, 0.5616], ["N", 0.8333, 0.1667, 0.5616], ["Ga", 0.0, 0.5, 0.5173], ["Ga", 0.1667, 0.8333, 0.5173], ["Ga", 0.0, 0.0, 0.5173], ["Ga", 0.1667, 0.3333, 0.5173], ["Ga", 0.3333, 0.6667, 0.5173], ["Ga", 0.3333, 0.1667, 0.5173], ["Ga", 0.5, 0.5, 0.5173], ["Ga", 0.6667, 0.8333, 0.5173], ["Ga", 0.5, 0.0, 0.5173], ["Ga", 0.6667, 0.3333, 0.5173], ["Ga", 0.8333, 0.6667, 0.5173], ["Ga", 0.8333, 0.1667, 0.5173], ["N", 0.1667, 0.6667, 0.5028], ["N", 0.3333, 1.0, 0.5028], ["N", 0.1667, 0.1667, 0.5028], ["N", 0.3333, 0.5, 0.5028], ["N", 0.5, 0.8333, 0.5028], ["N", 0.5, 0.3333, 0.5028], ["N", 0.6667, 0.6667, 0.5028], ["N", 0.8333, 1.0, 0.5028], ["N", 0.6667, 0.1667, 0.5028], ["N", 0.8333, 0.5, 0.5028], ["N", 0.0, 0.8333, 0.5028], ["N", 1.0, 0.3333, 0.5028], ["Ga", 0.1667, 0.6667, 0.4585], ["Ga", 0.3333, 1.0, 0.4585], ["Ga", 0.1667, 0.1667, 0.4585], ["Ga", 0.3333, 0.5, 0.4585], ["Ga", 0.5, 0.8333, 0.4585], ["Ga", 0.5, 0.3333, 0.4585], ["Ga", 0.6667, 0.6667, 0.4585], ["Ga", 0.8333, 1.0, 0.4585], ["Ga", 0.6667, 0.1667, 0.4585], ["Ga", 0.8333, 0.5, 0.4585], ["Ga", 0.0, 0.8333, 0.4585], ["Ga", 1.0, 0.3333, 0.4585], ["N", 0.0, 0.5, 0.444], ["N", 0.1667, 0.8333, 0.444], ["N", 0.0, 0.0, 0.444], ["N", 0.1667, 0.3333, 0.444], ["N", 0.3333, 0.6667, 0.444], ["N", 0.3333, 0.1667, 0.444], ["N", 0.5, 0.5, 0.444], ["N", 0.6667, 0.8333, 0.444], ["N", 0.5, 0.0, 0.444], ["N", 0.6667, 0.3333, 0.444], ["N", 0.8333, 0.6667, 0.444], ["N", 0.8333, 0.1667, 0.444], ["Ga", 0.0, 0.5, 0.3998], ["Ga", 0.1667, 0.8333, 0.3998], ["Ga", 0.0, 0.0, 0.3998], ["Ga", 0.1667, 0.3333, 0.3998], ["Ga", 0.3333, 0.6667, 0.3998], ["Ga", 0.3333, 0.1667, 0.3998], ["Ga", 0.5, 0.5, 0.3998], ["Ga", 0.6667, 0.8333, 0.3998], ["Ga", 0.5, 0.0, 0.3998], ["Ga", 0.6667, 0.3333, 0.3998], ["Ga", 0.8333, 0.6667, 0.3998], ["Ga", 0.8333, 0.1667, 0.3998], ["N", 0.1667, 0.6667, 0.3853], ["N", 0.3333, 1.0, 0.3853], ["N", 0.1667, 0.1667, 0.3853], ["N", 0.3333, 0.5, 0.3853], ["N", 0.5, 0.8333, 0.3853], ["N", 0.5, 0.3333, 0.3853], ["N", 0.6667, 0.6667, 0.3853], ["N", 0.8333, 1.0, 0.3853], ["N", 0.6667, 0.1667, 0.3853], ["N", 0.8333, 0.5, 0.3853], ["N", 0.0, 0.8333, 0.3853], ["N", 1.0, 0.3333, 0.3853], ["H", 0.3333, 1.0, 0.3622], ["H", 0.1667, 0.1667, 0.3622], ["H", 0.3333, 0.5, 0.3622], ["H", 0.5, 0.8333, 0.3622], ["H", 0.6667, 0.6667, 0.3622], ["H", 0.6667, 0.1667, 0.3622], ["H", 0.8333, 0.5, 0.3622], ["H", 0.0, 0.8333, 0.3622], ["H", 1.0, 0.3333, 0.3622], ["Ga", 0.9961, 0.5007, 0.0005], ["Ga", 0.168, 0.8338, 0.9986], ["Ga", 0.0035, 0.003, 0.9995], ["Ga", 0.1649, 0.3336, 0.0031], ["Ga", 0.3312, 0.6712, 0.0005], ["Ga", 0.3342, 0.1703, 0.9985], ["Ga", 0.4944, 0.5039, 0.0001], ["Ga", 0.6697, 0.838, 0.0006], ["Ga", 0.4992, 0.9979, 0.9989], ["Ga", 0.6609, 0.337, 0.0013], ["Ga", 0.8321, 0.6702, 0.9993], ["Ga", 0.8344, 0.1651, 0.0012], ["N", 0.163, 0.6666, 0.0146], ["N", 0.3349, 0.0019, 0.0137], ["N", 0.1677, 0.1677, 0.0152], ["N", 0.3302, 0.5042, 0.0152], ["N", 0.5008, 0.8337, 0.0148], ["N", 0.4964, 0.3378, 0.0148], ["N", 0.6647, 0.6675, 0.0138], ["N", 0.8379, 0.0017, 0.0156], ["N", 0.6659, 0.1687, 0.0132], ["N", 0.8301, 0.5028, 0.0146], ["N", 0.001, 0.8355, 0.0138], ["N", 0.997, 0.3353, 0.0151], ["Ga", 0.1662, 0.667, 0.0586], ["Ga", 0.3336, 0.0002, 0.0579], ["Ga", 0.1669, 0.1659, 0.0589], ["Ga", 0.3335, 0.5011, 0.0591], ["Ga", 0.5002, 0.8335, 0.0587], ["Ga", 0.4988, 0.3336, 0.0587], ["Ga", 0.6666, 0.6666, 0.0583], ["Ga", 0.8346, 0.0002, 0.0591], ["Ga", 0.6661, 0.1664, 0.0582], ["Ga", 0.833, 0.5008, 0.0587], ["Ga", 0.0005, 0.8338, 0.0581], ["Ga", 0.9993, 0.3338, 0.0591], ["N", 0.0, 0.5, 0.0732], ["N", 0.1667, 0.8333, 0.0732], ["N", 0.0, 0.0, 0.0732], ["N", 0.1667, 0.3333, 0.0732], ["N", 0.3333, 0.6667, 0.0732], ["N", 0.3333, 0.1667, 0.0732], ["N", 0.5, 0.5, 0.0732], ["N", 0.6667, 0.8333, 0.0732], ["N", 0.5, 0.0, 0.0732], ["N", 0.6667, 0.3333, 0.0732], ["N", 0.8333, 0.6667, 0.0732], ["N", 0.8333, 0.1667, 0.0732], ["Ga", 0.0, 0.5, 0.1175], ["Ga", 0.1667, 0.8333, 0.1175], ["Ga", 0.0, 0.0, 0.1175], ["Ga", 0.1667, 0.3333, 0.1175], ["Ga", 0.3333, 0.6667, 0.1175], ["Ga", 0.3333, 0.1667, 0.1175], ["Ga", 0.5, 0.5, 0.1175], ["Ga", 0.6667, 0.8333, 0.1175], ["Ga", 0.5, 0.0, 0.1175], ["Ga", 0.6667, 0.3333, 0.1175], ["Ga", 0.8333, 0.6667, 0.1175], ["Ga", 0.8333, 0.1667, 0.1175], ["N", 0.1667, 0.6667, 0.132], ["N", 0.3333, 1.0, 0.132], ["N", 0.1667, 0.1667, 0.132], ["N", 0.3333, 0.5, 0.132], ["N", 0.5, 0.8333, 0.132], ["N", 0.5, 0.3333, 0.132], ["N", 0.6667, 0.6667, 0.132], ["N", 0.8333, 1.0, 0.132], ["N", 0.6667, 0.1667, 0.132], ["N", 0.8333, 0.5, 0.132], ["N", 0.0, 0.8333, 0.132], ["N", 1.0, 0.3333, 0.132], ["Ga", 0.1667, 0.6667, 0.1763], ["Ga", 0.3333, 1.0, 0.1763], ["Ga", 0.1667, 0.1667, 0.1763], ["Ga", 0.3333, 0.5, 0.1763], ["Ga", 0.5, 0.8333, 0.1763], ["Ga", 0.5, 0.3333, 0.1763], ["Ga", 0.6667, 0.6667, 0.1763], ["Ga", 0.8333, 1.0, 0.1763], ["Ga", 0.6667, 0.1667, 0.1763], ["Ga", 0.8333, 0.5, 0.1763], ["Ga", 0.0, 0.8333, 0.1763], ["Ga", 1.0, 0.3333, 0.1763], ["N", 0.0, 0.5, 0.1908], ["N", 0.1667, 0.8333, 0.1908], ["N", 0.0, 0.0, 0.1908], ["N", 0.1667, 0.3333, 0.1908], ["N", 0.3333, 0.6667, 0.1908], ["N", 0.3333, 0.1667, 0.1908], ["N", 0.5, 0.5, 0.1908], ["N", 0.6667, 0.8333, 0.1908], ["N", 0.5, 0.0, 0.1908], ["N", 0.6667, 0.3333, 0.1908], ["N", 0.8333, 0.6667, 0.1908], ["N", 0.8333, 0.1667, 0.1908], ["Ga", 0.0, 0.5, 0.235], ["Ga", 0.1667, 0.8333, 0.235], ["Ga", 0.0, 0.0, 0.235], ["Ga", 0.1667, 0.3333, 0.235], ["Ga", 0.3333, 0.6667, 0.235], ["Ga", 0.3333, 0.1667, 0.235], ["Ga", 0.5, 0.5, 0.235], ["Ga", 0.6667, 0.8333, 0.235], ["Ga", 0.5, 0.0, 0.235], ["Ga", 0.6667, 0.3333, 0.235], ["Ga", 0.8333, 0.6667, 0.235], ["Ga", 0.8333, 0.1667, 0.235], ["N", 0.1667, 0.6667, 0.2495], ["N", 0.3333, 1.0, 0.2495], ["N", 0.1667, 0.1667, 0.2495], ["N", 0.3333, 0.5, 0.2495], ["N", 0.5, 0.8333, 0.2495], ["N", 0.5, 0.3333, 0.2495], ["N", 0.6667, 0.6667, 0.2495], ["N", 0.8333, 1.0, 0.2495], ["N", 0.6667, 0.1667, 0.2495], ["N", 0.8333, 0.5, 0.2495], ["N", 0.0, 0.8333, 0.2495], ["N", 1.0, 0.3333, 0.2495], ["H", 0.3333, 1.0, 0.2726], ["H", 0.1667, 0.1667, 0.2726], ["H", 0.3333, 0.5, 0.2726], ["H", 0.5, 0.8333, 0.2726], ["H", 0.6667, 0.6667, 0.2726], ["H", 0.6667, 0.1667, 0.2726], ["H", 0.8333, 0.5, 0.2726], ["H", 0.0, 0.8333, 0.2726], ["H", 1.0, 0.3333, 0.2726], ["O", 0.9629, 0.816, 0.9065], ["Hf", 0.171, 0.9995, 0.7038], ["Hf", 0.2108, 0.3343, 0.8678], ["Hf", 0.7039, 0.497, 0.8736], ["Hf", 0.0967, 0.6593, 0.7124], ["O", 0.5297, 0.9985, 0.6754], ["O", 0.1473, 0.9482, 0.7869], ["O", 0.8457, 0.4936, 0.9067], ["O", 0.4968, 0.9844, 0.9011], ["O", 0.5839, 0.4674, 0.7419], ["O", 0.9834, 0.9562, 0.678], ["Hf", 0.6852, 0.1637, 0.7027], ["O", 0.6467, 0.3531, 0.9589], ["O", 0.8482, 0.1748, 0.8607], ["Hf", 0.9256, 0.0431, 0.8625], ["Ga", 0.4384, 0.0976, 0.8777], ["Hf", 0.0928, 0.8392, 0.8672], ["O", 0.3322, 0.0679, 0.736], ["O", 0.7917, 0.7649, 0.7337], ["Hf", 0.5109, 0.9533, 0.8161], ["O", 0.4431, 0.7989, 0.8482], ["O", 0.8447, 0.1509, 0.9596], ["O", 0.1721, 0.5195, 0.724], ["N", 0.3394, 0.1769, 0.9559], ["N", 0.0791, 0.2021, 0.8333], ["Ga", 0.816, 0.8146, 0.6935], ["O", 0.8774, 0.285, 0.7238], ["O", 0.3152, 0.6699, 0.9584], ["O", 0.0923, 0.4437, 0.8531], ["O", 0.3075, 0.2457, 0.7846], ["O", 0.8496, 0.9016, 0.7869], ["Hf", 0.2933, 0.6207, 0.7624], ["O", 0.8722, 0.6625, 0.8546], ["Hf", 0.4959, 0.2476, 0.7611], ["N", 0.1463, 0.7041, 0.8967], ["N", 0.9328, 0.421, 0.7984], ["O", 0.4681, 0.6547, 0.733], ["O", 0.3415, 0.2862, 0.8454], ["O", 0.5043, 0.4801, 0.6789], ["O", 0.9022, 0.6972, 0.7902], ["Hf", 0.778, 0.7942, 0.9265], ["O", 0.4594, 0.4968, 0.9583], ["Hf", 0.6964, 0.4696, 0.7047], ["Ga", 0.8764, 0.3856, 0.7568], ["Ga", 0.6232, 0.6453, 0.7531], ["N", 0.575, 0.3602, 0.8052], ["O", 0.5567, 0.1174, 0.8439], ["O", 0.0351, 0.0252, 0.9563], ["O", 0.2787, 0.0075, 0.8488], ["Hf", 0.4737, 0.3425, 0.9329], ["O", 0.8406, 0.6899, 0.9572], ["O", 0.8063, 0.6505, 0.6769], ["Hf", 0.2897, 0.4993, 0.9345], ["Hf", 0.5425, 0.7016, 0.871], ["O", 0.5925, 0.642, 0.7933], ["O", 0.7753, 0.226, 0.9141], ["O", 0.292, 0.139, 0.6749], ["Hf", 0.2793, 0.903, 0.7637], ["O", 0.6553, 0.6103, 0.904], ["O", 0.0824, 0.8193, 0.7335], ["O", 0.1338, 0.7165, 0.8342], ["O", 0.6092, 0.8187, 0.9084], ["Hf", 0.9997, 0.6778, 0.9305], ["Hf", 0.4983, 0.8354, 0.7036], ["Ga", 0.9719, 0.8622, 0.762], ["Hf", 0.6966, 0.277, 0.8144], ["O", 0.8495, 0.0069, 0.9103], ["O", 0.8832, 0.526, 0.7279], ["O", 0.8488, 0.1887, 0.6735], ["O", 0.1614, 0.3519, 0.6755], ["O", 0.3459, 0.3889, 0.907], ["O", 0.1561, 0.3344, 0.9615], ["O", 0.7048, 0.0608, 0.8025], ["Hf", 0.6665, 0.0091, 0.928], ["O", 0.7074, 0.342, 0.673], ["O", 0.3173, 0.7968, 0.7259], ["O", 0.2637, 0.983, 0.9039], ["O", 0.3579, 0.5349, 0.8523], ["O", 0.5061, 0.9676, 0.9578], ["O", 0.3938, 0.8074, 0.7843], ["Hf", 0.3305, 0.8282, 0.9254], ["O", 0.5864, 0.2618, 0.7194], ["O", 0.1558, 0.8201, 0.679], ["N", 0.0032, 0.9285, 0.8409], ["N", 0.0048, 0.2262, 0.7716], ["Ga", 0.8495, 0.0641, 0.7816], ["O", 0.1371, 0.6688, 0.7678], ["Hf", 0.1949, 0.0953, 0.821], ["O", 0.0874, 0.3719, 0.9089], ["Ga", 0.0041, 0.3487, 0.6925], ["O", 0.3654, 0.6628, 0.6759], ["O", 0.2576, 0.4784, 0.7934], ["O", 0.9639, 0.4991, 0.9586], ["Ga", 0.1954, 0.0093, 0.9407], ["O", 0.6066, 0.5736, 0.8462], ["Ga", 0.1546, 0.2132, 0.7562], ["Hf", 0.4491, 0.4389, 0.8134], ["O", 0.6901, 0.2636, 0.7682], ["O", 0.7854, 0.3885, 0.8527], ["O", 0.7037, 0.8637, 0.9601], ["Ga", 0.0109, 0.6186, 0.8014], ["O", 0.5367, 0.2912, 0.8934], ["O", 0.7283, 0.8529, 0.8516], ["O", 0.6656, 0.8266, 0.6782], ["O", 0.0947, 0.1469, 0.8929], ["Ga", 0.7982, 0.3669, 0.9396], ["Hf", 0.0126, 0.1778, 0.9328], ["Hf", 0.3401, 0.4786, 0.7003], ["O", 0.4418, 0.0606, 0.7879], ["Ga", 0.0629, 0.3429, 0.8065], ["O", 0.6333, 0.995, 0.7281], ["Hf", 0.2384, 0.6456, 0.8607], ["Hf", 0.9099, 0.3507, 0.8792], ["N", 0.172, 0.8325, 0.9555], ["Hf", 0.8008, 0.7503, 0.8228], ["O", 0.2846, 0.3393, 0.7306], ["O", 0.0232, 0.5151, 0.676], ["O", 0.0625, 0.0384, 0.7371], ["O", 0.3491, 0.6546, 0.901]]}, "definitions": "The barrier for holes is the channel's valence edge less the insulator's, and that for electrons is the insulator's conduction edge less the channel's. By our own rule, the glass's valence edge passes over one filled level for every 20 anions, which in oxides usually puts it 0.2 to 0.7 eV under the highest, and with nitrogen can put it further. Its conduction edge passes over up to as many empty levels that are spread over fewer than ten atoms.", "run_times": ["r²SCAN and HSE06 on the channel's crystal (4 atoms): 11 s on 16 vCPUs (Intel Xeon).", "melt, quench and vibrations of the glass with PET-MAD, 6 runs (102 atoms): 1,981 to 2,552 s each on 4 vCPUs (AMD EPYC).", "r²SCAN relaxation of the glass in the DFT code, 6 runs (102 atoms): 230 to 634 s each on 16 vCPUs (AMD EPYC, Intel Xeon).", "levels of the glass in the DFT code, once with HSE06 and twice with dielectric-dependent PBE0, 6 runs (102 atoms): 392 to 996 s each on 16 vCPUs (AMD EPYC, Intel Xeon).", "melt and quench of the insulator on the channel with PET-MAD, 10 runs (287 atoms): 788 to 1,872 s each on 16 vCPUs (AMD EPYC, Intel Xeon).", "r²SCAN relaxation of the stack in the DFT code, 10 runs (377 atoms): 470 to 1,149 s each on 16 vCPUs (AMD EPYC, Intel Xeon)."]}